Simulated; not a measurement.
{"step": "cyclo[CH(SiCl3)CHCHCHCH]* → (Cp)* + SiCl3*", "abbreviations": {"Cp": "cyclopentadienyl, C5H5"}, "face": "NiSi(111)", "about": "Part of a network of reactions for the thermal atomic layer deposition of NiSi on itself. The slab was cut from the crystal at rev-vdW-DF2's lattice (a = 5.156, b = 3.364, c = 5.600 Å), and is 8.2 Å thick, with its lowest 57% of atoms held and Ni and Si outermost. In rev-vdW-DF2 it had the lowest surface energy, by only 1 to 3%, of 39 endings of 9 low-index faces that aren't polar, each in its smallest cell, at chemical potentials midway between those of the film's equilibria with its two neighbouring solids. In rev-vdW-DF2's tests of this slab with Cl, CO and an adatom, a finer k-mesh than the energies' moved an energy of adsorption by up to 0.01 eV (0.8%), a wider cell (where the site was the same) by 0.009 eV (0.7%), and more held layers by 0.03 eV (2.3%), where the percentages are of those energies' mean size.", "method": "Plane-wave PAW DFT in our DFT code. rev-vdW-DF2 made the structures and vibrations, from starts that learned potentials proposed, and r²SCAN+rVV10, optB88-vdW and RPBE are single points on those structures. optB88-vdW is close kin to rev-vdW-DF2, so their agreement shows little, and RPBE has no dispersion, so it binds large fragments too weakly. A star marks what is adsorbed. Each fragment is alone in its cell on a clean face, where a film that grows is crowded and rough. Energies are electronic, with no zero-point energy unless they say so. The slab is Ni42Si48, with its lowest 51 atoms held, in a cell of 1.16 nm² by 27.5 Å, with a dipole correction. Its k-mesh is 2×2 shifted for structures and 3×3 shifted for energies, which are extrapolated from a Gaussian smearing of 0.2 eV. Each energy had a search for lower electronic states. rev-vdW-DF2's also tested for a magnet, and the other methods have spin only where it found one. Wavenumbers are with the slab held still, so by the reduced mass the stretch of a bond to one of its atoms is too low, by up to about half where that atom is much the lighter. Reactants and products are each at their lowest found, and apart, from runs that aren't among those timed here. For a metal complex that any cycle doses, a whole silane, H2, O2, O3 and N2O, that is only among the forms in which it lands from the gas. Free molecules and solids were relaxed in rev-vdW-DF2 too, in cells and meshes of their own, and each method has one cutoff for them and the slab. Atoms count as bonded within 1.22 times the sum of their covalent radii plus 0.1 Å, and hollows of different stacking aren't told apart.", "search": "The learned potential PET-MAD began 18 scans and 40 guesses with the bonds half made, and refined the lowest, which it also tried at 24 other places. Another learned potential climbed from 32 copies of the lowest tops. DFT tried 4 of the lowest paths, and a lower one may exist. Moves between sites and conformers are taken to be faster than the step. One calculator jumped between all these structures, which is the likely cause of any warning on its trajectory's energy.", "known_errors": ["Against 15 barriers of small molecules on Ru, Rh, Ir and NiAl, derived from measurements (three are those of functionals that match molecular beams, one of them RPBE), the mean absolute error was 0.41 eV (46% of the mean size) in rev-vdW-DF2, 0.50 (55%) in r²SCAN+rVV10, 0.35 (39%) in optB88-vdW and 0.16 (18%) in RPBE. On average rev-vdW-DF2 put the 7 from the gas 0.56 eV (77%) too low, the 5 splittings on the surface 0.29 eV (31%) too low and the 3 recombinations 0.28 eV (22%) too high. In rev-vdW-DF2, 29 differences between them of over 0.2 eV (0.87 on average) were 58% off, and 86% had the right sign. So rev-vdW-DF2 missed our pass mark (0.2 eV and 25%, with differences under 50% off and 85% right in sign). RPBE met it. Trends between faces are barely tested. No measured case had a halogen, a precursor or a large ligand, or was on Mo or a silicide.", "A random 162 steps were searched again on PET-MAD alone, about three times as hard and from another seed. In rev-vdW-DF2 its top was over 0.1 eV lower (about 14% of a typical barrier) in 24, and that much higher in 11. Only 10 of the lower ones were converged saddles that lead to the products, and those were at most 0.5 eV lower.", "As a test of the program alone, VASP made r²SCAN+rVV10 single points on the same structures for 1099 steps of smaller fragments without spin. Its barriers differed from our DFT code's by a mean 0.004 eV (0.6% of their mean size), and by at most 0.03."], "outcome": "The top is a saddle that was converged on DFT's forces, with a negative curvature along its mode. DFT relaxations from its two sides gave the structures before and after it. Those could stop at 0.05 eV/Å, so either may be a shelf and no true minimum.", "top_above_the_reactants_eV": {"rev-vdW-DF2": 1.27, "r²SCAN+rVV10": 1.52, "optB88-vdW": 1.28, "RPBE": 1.46, "range": "0.25 eV, 18% of their mean size (0.25 eV without RPBE)"}, "top_above_the_free_molecule_eV": {"rev-vdW-DF2": -0.67, "r²SCAN+rVV10": -0.75, "optB88-vdW": -0.62, "RPBE": 0.91, "range": "1.66 eV, 225% of their mean size (0.13 eV without RPBE)", "signs": "differ, but only by RPBE's"}, "reaction_energy_eV": {"rev-vdW-DF2": -0.76, "r²SCAN+rVV10": -0.78, "optB88-vdW": -0.78, "RPBE": -0.57, "range": "0.21 eV, 29% of their mean size (0.02 eV without RPBE)", "signs": "agree"}, "rates": {"about": "By transition-state theory, at kT/h over the highest in free energy of the top and the two sides, with no tunnelling, diffusion or count of equivalent paths. Where two fragments meet, a constant is per site, and is to be multiplied by both coverages. The adsorbate's atoms vibrate harmonically on a rigid slab, with imaginary modes and those under 50 cm⁻¹ raised to that, which understates the entropy of what is loosely bound.", "°C": [200, 300, 400], "forward": {"rev-vdW-DF2_zero_point_change_to_the_top_eV": -0.06, "rev-vdW-DF2_prefactor_over_the_top_at_300_°C_per_s": "2.7e+13", "log10_rate_constant_per_s": {"rev-vdW-DF2": [0.4, 2.8, 4.4], "r²SCAN+rVV10": [-2.2, 0.6, 2.6], "optB88-vdW": [0.3, 2.7, 4.4], "RPBE": [-1.6, 1.1, 3.0], "range": [2.6, 2.2, 1.8], "range_without_RPBE": [2.6, 2.2, 1.8]}}, "backward": {"rev-vdW-DF2_zero_point_change_to_the_top_eV": -0.05, "rev-vdW-DF2_prefactor_over_the_top_at_300_°C_per_s": "1.0e+13", "log10_rate_constant_per_s": {"rev-vdW-DF2": [-8.1, -4.4, -1.8], "r²SCAN+rVV10": [-11.1, -6.8, -3.8], "optB88-vdW": [-8.4, -4.7, -2.0], "RPBE": [-8.2, -4.4, -1.8], "range": [3.0, 2.4, 2.0], "range_without_RPBE": [3.0, 2.4, 2.0]}}, "from_the_gas": {"about": "Of an ideal gas that is trapped at every collision, and then either leaves or takes this step, on 15 sites a nm².", "collisions_per_site_and_s_at_10_Pa": [5700.0, 5200.0, 4800.0], "log10_chance_per_collision": {"rev-vdW-DF2": [0.0, -0.4, -1.1], "r²SCAN+rVV10": [0.0, -0.1, -0.6], "optB88-vdW": [-0.1, -0.7, -1.4], "RPBE": [-15.8, -14.1, -12.8], "range": [15.8, 14.0, 12.2], "range_without_RPBE": [0.1, 0.6, 0.8]}}}, "in_rev-vdW-DF2": {"apart": {"cyclo[CH(SiCl3)CHCHCHCH]*": "C to 1 Si (×3); C to 1 Ni", "(Cp)*": "C to 1 Si (×3)", "SiCl3*": "Si to 1 Si"}, "along_the_path": {"before": {"eV_against_the_top_on_the_structures_mesh": -1.25, "parting_Si2–C5_Å": 1.88, "bonded": "C to 1 Si (×3); C to 1 Ni"}, "top": {"eV_against_the_top_on_the_structures_mesh": 0.0, "parting_Si2–C5_Å": 2.25, "bonded": "Cl to 1 Si; C to 1 Si (×3); C to 1 Ni"}, "after": {"eV_against_the_top_on_the_structures_mesh": -0.94, "parting_Si2–C5_Å": 4.83, "bonded": "Cl to 1 Si; C to 1 Si (×3)"}}, "at_the_top": {"bonds_to_the_slab_Å": {"Cl1–Si(s)": [2.28], "C7–Si(s)": [1.92], "C9–Si(s)": [1.98], "C11–Si(s)": [1.92], "C13–Ni(s)": [2.25]}, "own_bonds_Å": {"Cl1–Si2": 2.6, "Si2–Cl3": 2.1, "Si2–Cl4": 2.09, "Si2–C5": 2.25, "C5–C7": 1.52, "C7–C9": 1.54, "C9–C11": 1.56, "C5–C13": 1.43, "C11–C13": 1.52}, "bader_charge_e": -2.28, "bader_charges_e": {"Cl1": -0.67, "Si2": 1.71, "Cl3": -0.7, "Cl4": -0.72, "C5": -0.2, "C7": -0.6, "C9": -0.56, "C11": -0.59, "C13": -0.14}, "work_function_eV": {"clean": 4.92, "with_it": 4.85}, "d_band_centre_of_the_bonded_atoms_when_clean_eV": -2.02, "largest_move_of_a_slab_atom_Å": 0.41, "wavenumbers_cm-1": "192i 16 33 47 79 95 101 126 175 184 209 220 270 277 402 462 472 490 619 659 698 726 781 846 868 909 972 983 1000 1024 1069 1119 1151 1201 1214 1257 1313 2907 2937 2963 2997 3082", "structure_Å": "Cl1 0.00 0.00 2.21; Si2 0.93 1.81 3.83; Cl3 -0.30 1.34 5.47; Cl4 2.75 0.86 4.24; C5 1.44 3.03 2.02; H6 1.92 2.07 1.77; C7 0.10 3.36 1.39; H8 -0.76 2.78 1.75; C9 -0.07 4.89 1.52; H10 -0.71 5.17 2.37; C11 1.38 5.44 1.73; H12 1.43 6.21 2.52; C13 2.25 4.21 1.93; H14 3.23 4.29 2.39; Si(s) 0.50 -0.31 0.01; Si(s) 0.63 2.95 -0.41; Si(s) -0.99 5.41 -0.15; Si(s) 2.07 5.98 0.02; Ni(s) 2.82 3.71 -0.19"}}, "notes": ["cyclo[CH(SiCl3)CHCHCHCH]* is taken as it lands from the gas, with no full bond from its Si to the slab. A form with one may be much lower, and may be the one in which it lands on another face."], "run_times": ["a search for a fragment's poses with the learned potential PET-MAD (104 atoms): 1,331 s on 16 vCPUs (AMD EPYC).", "a search for a step's saddles with the learned potential PET-MAD (104 atoms): 2,618 s on 16 vCPUs (AMD EPYC).", "rev-vdW-DF2 search for a saddle and its ends in our DFT code, with the learned potential PET-MAD choosing the steps, 2 runs (104 atoms): 722 to 1,371 s each on 16 vCPUs (AMD EPYC).", "rev-vdW-DF2 relaxation of a slab in our DFT code (90 atoms): 40 s on 16 vCPUs (AMD EPYC).", "rev-vdW-DF2 single point on a slab in our DFT code, with a search for lower electronic states, 3 runs (90 to 104 atoms): 25 to 395 s each on 16 vCPUs (AMD EPYC).", "r²SCAN+rVV10 single point on a slab in our DFT code, with a search for lower electronic states, 2 runs (90 to 104 atoms): 171 to 199 s each on 16 vCPUs (AMD EPYC).", "optB88-vdW single point on a slab in our DFT code, with a search for lower electronic states, 2 runs (90 to 104 atoms): 38 to 65 s each on 16 vCPUs (AMD EPYC).", "RPBE single point on a slab in our DFT code, with a search for lower electronic states, 2 runs (90 to 104 atoms): 40 to 89 s each on 16 vCPUs (AMD EPYC).", "searches for saddles and their ends with a learned potential, and not DFT (104 atoms): 28 s on one shared H100.", "rev-vdW-DF2 force constants of an adsorbate by finite differences in our DFT code, 3 runs (104 atoms): 471 to 764 s each on 16 vCPUs (AMD EPYC, Intel Xeon)."]}